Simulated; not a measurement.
{"formula": "HfTi4Sn", "space_group": "P6/mmm", "property": "Bader charges", "method": {"name": "r²SCAN, with Bader's analysis of the density", "program": "our DFT code", "known_error": "In our tests on over 100 crystals, our DFT code's and VASP's mean charges of an element differed by 0.01 e in the median, and by about 0.3 e at most, in perchlorates, where our DFT code's match a calculation with all the electrons."}, "notes": ["A Bader charge is not an oxidation state: in a salt it's usually smaller, and in an alloy it also counts how the atoms share the space.", "Our own script averages the atoms' charges, and gives any maximum of the density on a bond between two like atoms of a non-metal or metalloid to those atoms.", "Electrons between the atoms, as in an electride, count as an atom's unless the density has a maximum there.", "The values leave out spin–orbit coupling."], "caution": "The crystal's structure or ground state is in some doubt; see the notes after the results.", "values": {"mean_charges_e": {"Hf": 0.26, "Ti": 0.32, "Sn": -1.54}, "mean_basin_volumes_Å3": {"Hf": 20.2, "Ti": 15.9, "Sn": 27.9}}, "structure": {"cell": {"a": 4.723, "c": 5.771}, "sites": [["Hf", "1a", 0, 0, 0], ["Ti", "4h", "1/3", "2/3", 0.2471], ["Sn", "1b", 0, 0, 0.5]], "relaxed_in": "r²SCAN", "starting_structure": "a calculated one from the Alexandria database"}, "ground_state": {"method": "r²SCAN", "program": "our DFT code", "energy_above_hull_meV_per_atom": 55, "magnetic_order": "antiferromagnetic"}, "notes_on_the_results": {"notes": ["The remaining notes are on the crystal's structure and ground state.", "Only some starts reach its moments, and DFT often gives such a metal moments that the real one lacks, so this one's may not be real."]}, "run_times": {"this_property": ["Our DFT code, r²SCAN single point with Bader charges (6 atoms, 1,089 k-points, spin-polarised): 69 s on 4 vCPUs (AMD EPYC)."]}}